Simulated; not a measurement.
{"formula": "Cs2Tm2HfTe6", "space_group": "C2/m", "property": "effective masses", "method": {"name": "r²SCAN+rVV10 without spin–orbit coupling or phonons, as the bare bands' conductivity masses, averaged over each edge's carriers at 300 K", "program": "Our DFT code and BoltzTraP2 26.3.1", "known_error": "We have no test with 4f electrons in the core, and in our tests against HSE06 with spin–orbit coupling, r²SCAN's mean masses were 8% off for the electrons of 12 semiconductors and 13% off for the holes of nine, which were mostly too light."}, "notes": ["A carrier's mass is the harmonic mean over directions.", "The distance to the next band is the least at one k-point, among the states within 0.1 eV of the edge.", "Spin–orbit coupling on its heavy atoms can change the masses markedly.", "Real 4f levels, which are left out, can lie within the gap, and then take the place of a band edge.", "Coordinates of k are in the reciprocal axes of the conventional cell.", "The remaining notes are on the crystal's structure and ground state.", "Tm is calculated as trivalent, with its 4f electrons held in the core, so their moment and levels are left out. Its PAW file is pslibrary's, regenerated with an added f projector that was set by agreement with VASP.", "Tm's empty 4f level may really lie below the conduction band, and narrow the gap.", "Without spin–orbit coupling, a narrow gap in r²SCAN+rVV10 of a compound of Sb, Te, Hg or Tl can be too wide as well as too narrow.", "With spin–orbit coupling a gap in r²SCAN+rVV10 is usually too narrow, so it needn't be nearer the real one than the gap without.", "The ground state's values with spin–orbit coupling are our DFT code's without it, plus the changes that VASP finds in r²SCAN, since our DFT code can't add it with our PAW files that hold 4f electrons in the core."], "caution": "The crystal's structure or ground state is in some doubt; see the notes after the results.", "structure": {"cell": {"a": 7.411, "b": 12.826, "c": 9.407, "beta": 105.98}, "sites": [["Cs", "4g", 0, 0.1705, 0], ["Tm", "4h", 0, 0.332, 0.5], ["Hf", "2c", 0, 0, 0.5], ["Te", "4i", 0.2581, 0, 0.3146], ["Te", "8j", 0.2273, 0.1586, 0.6874]], "relaxed_in": "r²SCAN+rVV10", "starting_structure": "a calculated one from the Alexandria database"}, "values": {"electron_mass_mₑ": 0.56, "electron_masses_by_direction_mₑ": {"along b": 0.32, "at 4° from the normal to the bc plane": 0.65, "at 4° from c": 1.6}, "electron_density_of_states_mass_mₑ": 0.99, "effective_density_of_conduction_states_at_300_K_per_cm3": 2.5e+19, "conduction_bottom_at": "zone-boundary point k = (0, 1, 0)", "distance_to_the_next_conduction_band_eV": 0.25, "hole_mass_mₑ": 0.45, "hole_masses_by_direction_mₑ": {"along a": 0.3, "along b": 0.3, "normal to the ab plane": 11}, "hole_density_of_states_mass_mₑ": 1.2, "effective_density_of_valence_states_at_300_K_per_cm3": 3.4e+19, "valence_top_at": "Γ", "distance_to_the_next_valence_band_eV": 0.0}, "ground_state": {"method": "r²SCAN+rVV10", "program": "our DFT code", "energy_above_hull_meV_per_atom": 7, "magnetic_order_without_4f_moments": "none"}, "notes_on_the_results": {"notes": ["Two bands meet at the valence top, to within 5 meV.", "The remaining notes are on the crystal's structure and ground state.", "The ground state's band edges weren't searched for again with spin–orbit coupling, so its gap with that may be too wide."]}, "run_times": {"this_property": ["Our DFT code, r²SCAN+rVV10 single point with band energies, 6 runs (11 atoms, 3×3×3 k-mesh): from 19 s (bands at 42 k-points) to 48 s (bands at 320 k-points) on 16 vCPUs (Intel Xeon), summing to 3.2 min.", "BoltzTraP2, band interpolation and Boltzmann transport (11 atoms, 5 bands, 793 irreducible k-points): 26 s on 4 vCPUs (AMD EPYC).", "Together these used 53 vCPU-minutes."]}}